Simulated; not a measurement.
{"formula": "TlVO2(SO4)·3H2O", "space_group": "P2_1", "property": "Bader charges", "method": {"name": "r²SCAN, with Bader's analysis of the density", "program": "our DFT code", "known_error": "In our tests on over 100 crystals, our DFT code's and VASP's mean charges of an element differed by 0.01 e in the median, and by about 0.3 e at most, in perchlorates, where our DFT code's match a calculation with all the electrons."}, "notes": ["Sites are numbered by element in the order of the structure's list, and are given only where an element's atoms differ by 0.05 e or more.", "A Bader charge is not an oxidation state: in a salt it's usually smaller, and in an alloy it also counts how the atoms share the space.", "Our own script averages the atoms' charges, and gives any maximum of the density on a bond between two like atoms of a non-metal or metalloid to those atoms.", "The values leave out spin–orbit coupling.", "The remaining notes are on the crystal's structure and ground state.", "In our tests on thirteen oxides of pentavalent V, the gap in r²SCAN was from 13% narrower than the measured one to 30% wider, and more often wider."], "structure": {"cell": {"a": 6.212, "b": 9.797, "c": 6.703, "beta": 107.99}, "sites": [["Tl", "2a", 0.1794, -0.0034, 0.1784], ["V", "2a", 0.123, 0.3418, 0.3765], ["H", "2a", 0.0266, 0.1083, 0.6489], ["H", "2a", 0.1906, 0.613, 0.2675], ["H", "2a", 0.2794, 0.5499, 0.6921], ["H", "2a", 0.3252, 0.4161, 0.8177], ["H", "2a", 0.3897, 0.6881, 0.076], ["H", "2a", 0.4694, 0.1968, 0.6903], ["S", "2a", 0.4141, 0.847, 0.7346], ["O", "2a", 0.0449, 0.2895, 0.137], ["O", "2a", 0.0681, 0.5538, 0.2881], ["O", "2a", 0.1821, 0.2006, 0.5164], ["O", "2a", 0.1787, 0.8725, 0.5882], ["O", "2a", 0.2258, 0.4559, 0.6887], ["O", "2a", 0.3777, 0.7097, 0.2134], ["O", "2a", 0.4402, 0.3886, 0.3977], ["O", "2a", 0.4419, 0.7019, 0.7885], ["O", "2a", 0.4609, 0.9341, 0.9186]], "relaxed_in": "r²SCAN", "starting_structure": "a calculated one from the Materials Project"}, "values": {"mean_charges_e": {"Tl": 0.89, "V": 2.3, "H": 0.64, "S": 4.08, "O": -1.23}, "charges_of_unlike_sites_e": {"O1": -0.83, "O2": -1.27, "O3": -0.94, "O4": -1.36, "O5": -1.25, "O6": -1.22, "O7": -1.37, "O8": -1.42, "O9": -1.41}, "mean_basin_volumes_Å3": {"Tl": 28.6, "V": 6.7, "H": 1.8, "S": 3.5, "O": 15.8}}, "ground_state": {"method": "r²SCAN", "program": "our DFT code", "energy_above_hull_meV_per_atom": 1, "magnetic_order": "none"}, "run_times": {"this_property": ["Our DFT code, r²SCAN single point with Bader charges (36 atoms, 100 k-points): 32 s on 16 vCPUs (AMD EPYC)."]}}